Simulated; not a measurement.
{"formula": "BaZrF6", "space_group": "Cmme", "property": "doping limits", "method": {"name": "r²SCAN supercells of the charged native defects, at one k-point, corrected for their size, and set against HSE06's band edges", "program": "VASP 6.6.1, with our DFT code for the band edges and the permittivity, and pydefect 0.10.1 for the correction", "known_error": "Where two crystals' limits differed by 0.75 eV or more, the one with the lower value had reached the higher measured carrier density in 26 of 26 p-type pairs, mostly against three oxides, and 36 of 47 n-type ones, and in wide gaps the limits can be too hopeful by 0.7 eV or more."}, "notes": ["The limits are from vacancies of Ba, Zr and F; interstitial Ba, Zr and F; the antisites F on Ba, F on Zr, Ba on F, Zr on F, Zr on Ba and Ba on Zr. Net charges are in brackets, with any spin. With its electrons paired, each is taken at its usual charges, or, if it has none, at growing charges of both signs, up to one that is too great for it, and beyond 4 only as far as its ions' full charges lead. Unpaired electrons are tried where one of those states has a level for them. A listed state needn't be the defect's stable one anywhere in the gap, and at a high charge may include carriers that the host traps beside it. The supercell has 96 atoms, and its images lie 10.9 Å apart. There, at one mean-value k-point, away from Γ, VASP relaxed 94 defect structures with PBEsol, and then, with r²SCAN, each defect's best at each charge that it held. A relaxation stops, often at its first step in the second functional, once it is predicted to gain under 4 meV more in the first or 8 meV in the second, and that gain is counted. One that runs out of steps may have up to 50 meV left. The size correction (after Kumagai and Oba) uses a static permittivity of 8.8 to 13.8 by axis.", "A limit is the Fermi level at which the first of these native defects costs nothing, and says nothing of whether a dopant dissolves or is shallow. The growth may be as rich in F as the element is at 0 K, and isn't limited by the hot gas.", "Aligned by the mean electrostatic potential, HSE06's valence-band top lies 1.04 eV below r²SCAN's, and its conduction-band bottom 0.49 eV above r²SCAN's, whose gap is 7.18 eV with the supercell's settings. HSE06 can make a gap this wide too narrow, and both limits too hopeful. In our tests the limits were up to 0.7 eV too hopeful in main-group oxides and nitrides, and the gaps fell shortest in salts, while those of titanates and a tantalate were about right. The chemical potentials are bounded by the crystal's competing phases, calculated in our DFT code with r²SCAN at 0 K. Any lower form of its own formula is ignored.", "The remaining notes are on the crystal's structure and ground state.", "A real form can lie above another if it is made at high pressure or temperature. DFT can also misrank two forms, as r²SCAN puts rutile above anatase, and hcp Co above bcc.", "The gap of a halide in r²SCAN is typically 25 to 35% too narrow, by our tests."], "structure": {"cell": {"a": 7.626, "b": 11.514, "c": 5.464}, "sites": [["Ba", "4g", 0, 0.25, 0.4377], ["Zr", "4a", 0.25, 0, 0], ["F", "8m", 0, 0.0658, 0.1586], ["F", "16o", 0.1924, 0.1265, 0.7518]], "relaxed_in": "r²SCAN", "starting_structure": "a measured one from the Crystallography Open Database"}, "values": {"host_band_gap_eV": 8.72, "p_type_limit_above_valence_band_eV": null, "n_type_limit_below_conduction_band_eV": null, "growth_for_these_limits": "the best for each doping", "are_only_lower_bounds": true}, "ground_state": {"method": "r²SCAN", "program": "our DFT code", "energy_above_hull_meV_per_atom": 9, "magnetic_order": "none"}, "notes_on_the_results": {"notes": ["p-type limit: not settled, since the whole cell rearranged around F on Ba (2+), which might pin first. The structures that did settle put it at 1.22 eV or more, counted from the valence-band top into the gap. With the Fermi level at that value, the F vacancy (+) costs nothing. This is with chemical potentials, counted from the elements at 0 K, of −13.06 eV for Ba, −20.25 eV for Zr and 0.00 eV for F, in equilibrium with F₂ and solid Ba₂ZrF₈ from the Materials Project.", "In that growth, with the Fermi level at the valence-band top, the formation energies, in the order in which the donors would pin it, are −1.22 eV for the F vacancy (+), −1.43 eV for Zr on Ba (2+), −2.03 eV for Zr on Ba (3+, spin 1/2), −0.64 eV for interstitial F (+), −1.42 eV for interstitial Zr (4+), −0.01 eV for Ba on F (3+), 1.21 eV for interstitial Ba (2+), 1.21 eV for F on Zr (2+, spin 3/2), 3.33 eV for Zr on F (4+, spin 1/2), 3.61 eV for interstitial Zr (3+, spin 1/2), 1.86 eV for F on Zr (+, spin 2), 9.15 eV for Zr on F (3+), 3.24 eV for F on Ba (+), 6.74 eV for Ba on F (2+, spin 1/2), 5.02 eV for Zr on Ba (+, spin 1/2), 15.20 eV for Zr on F (2+, spin 1/2), 8.60 eV for interstitial Ba (+, spin 1/2), 13.79 eV for Ba on F (+) and 22.21 eV for Zr on F (+, spin 1). For a lower form of F on Ba (+) and Zr on F (5+) there is only a rough estimate from PBEsol, by which each would pin the Fermi level later. Around the F vacancy (+), one F atom nearby moves 2.2 Å, into the empty site (so that the vacancy is then on that atom's site), and then has 1 Zr at 2.02 Å and 1 Ba at 2.72 Å.", "n-type limit: not settled, since a calculation gave no energy for the F vacancy (−), which might pin first. The structures that did settle put it at 1.10 eV or more, counted from the conduction-band bottom into the gap. With the Fermi level at that value, the Ba vacancy (2−) costs nothing. This is with chemical potentials, counted from the elements at 0 K, of −2.94 eV for Ba, 0.00 eV for Zr and −5.06 eV for F, in equilibrium with elemental Zr and solid Ba₂ZrF₈ from the Materials Project.", "In that growth, with the Fermi level at the conduction-band bottom, the formation energies, in the order in which the acceptors would pin it, are −2.20 eV for the Ba vacancy (2−), −0.66 eV for interstitial F (−), −0.18 eV for F on Ba (3−), 0.56 eV for Ba on Zr (2−), 1.13 eV for the Zr vacancy (4−), 5.62 eV for F on Zr (4−, spin 1/2), 3.04 eV for Zr on F (2−, spin 1/2), 3.43 eV for F on Ba (2−, spin 1/2), 5.97 eV for the Zr vacancy (3−, spin 1/2), 10.85 eV for F on Zr (3−), 3.68 eV for Zr on F (−, spin 1), 5.98 eV for Ba on F (−), 6.06 eV for the Ba vacancy (−, spin 1/2), 6.98 eV for Ba on Zr (−, spin 1/2), 16.39 eV for F on Zr (2−, spin 1/2), 9.76 eV for F on Ba (−) and 22.54 eV for F on Zr (−, spin 1). For a lower form of F on Ba (3−) and Zr on F (3−) there is only a rough estimate from PBEsol, by which each would pin the Fermi level later. Around the Ba vacancy (2−), its 10 nearest F (at first 2.61 to 2.93 Å away) move about 0.1 Å outwards.", "F on Ba (3+), F on Ba (2+) and F on Zr (3+) are left out, since each doesn't hold that charge here, and takes electrons from the valence band or from distant atoms. Ba on F (3−) and Ba on F (2−) are left out, since each doesn't hold that charge here, and gives electrons to the conduction band or to distant atoms. F on Zr (5−) is left out, since it gave no energy, so a limit may in truth lie deeper in the gap. Whether a defect holds a charge was tested only in PBEsol or r²SCAN, so a state that is left out might be held with the Fermi level between r²SCAN's band edge and HSE06's. One of the runs for each of F on Zr (3+) and F on Zr (−, spin 1) gave no usable energy, so a cheaper form may have been missed. A hole or an electron in a wide orbital that is made of a band's own states is taken to move with that band's edge from r²SCAN to HSE06. The formation energies above include that change, which is 2.08 eV for F on Ba (+) and 1.04 eV for the Ba vacancy (−, spin 1/2).", "The remaining notes are on the crystal's structure and ground state.", "The crystal lies 9 meV per atom above another structure of this formula, a measured one (COD 2106543) in space group P2_1/c."]}, "run_times": {"this_property": ["Our DFT code, r²SCAN single point (16 atoms, 48 k-points): 11 s on 4 vCPUs (AMD EPYC).", "Our DFT code, HSE06 single point with band energies (16 atoms, 36 k-points, bands at 3 k-points): 67 s on 16 vCPUs (AMD EPYC).", "Our DFT code, r²SCAN single point with band energies (16 atoms, 90 k-points, bands at 4 k-points): 16 s on 4 vCPUs (AMD EPYC).", "Our DFT code, r²SCAN DFPT Γ-point phonons, permittivity and Born charges with their ground state (16 atoms, 48 k-points, further k-points of its own for the field's response): 29 s on 16 vCPUs (AMD EPYC).", "pydefect, finite-size charge corrections, 134 runs: 2 to 4 s each on 4 vCPUs, summing to 5.3 min.", "Its runs, timed or not, include those on the perfect crystal, and any on an element, but not those behind its hull of competing phases."]}}